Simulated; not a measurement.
{"formula": "Sb2OSeS", "space_group": "C2/m", "property": "spin–orbit splittings at the band edges", "method": {"name": "r²SCAN with spin–orbit coupling", "program": "dft", "known_error": "In our tests on 11 semiconductors with no atom heavier than tellurium, r²SCAN's split-off energies were typically 5% under the measured ones (in Carrier and Wei, arXiv:cond-mat/0403409), while its gaps are usually too narrow, and its spin splittings have had only one test against measurement (Sakano et al., arXiv:1205.3005)."}, "notes": ["The bands, and so the gap, were made self-consistent with spin–orbit coupling, with no atom moved.", "The crystal has an inversion, which with time reversal keeps every level twofold, so no band's spins are split.", "Coordinates of k are in the reciprocal axes of the conventional cell.", "The remaining notes are on the crystal's structure and ground state.", "The gap in r²SCAN+rVV10 is typically 20 to 30% too narrow, by our tests."], "structure": {"cell": {"a": 11.244, "b": 4.07, "c": 10.275, "beta": 103.62}, "sites": [["Sb", "4i", 0.1147, 0, 0.388], ["Sb", "4i", 0.2014, 0, 0.8669], ["O", "4i", 0.2554, 0, 0.0689], ["Se", "4i", 0.4171, 0, 0.808], ["S", "4i", 0.3355, 0, 0.4125]], "relaxed_in": "r²SCAN+rVV10", "starting_structure": "a calculated one, made by putting other elements into a structure from the Materials Project or the Crystallography Open Database and relaxing it with the learned potential PET-OMat"}, "values": {"r²SCAN_gap_without_the_coupling_eV": 1.25, "r²SCAN_gap_with_the_coupling_eV": 1.21, "valence_top_at": "near k = (1, 0, −0.23)", "conduction_bottom_at": "zone-boundary point k = (1, 0, −0.5)", "valence_spin_splitting_meV": 0, "valence_spin_splitting_coefficient_α_eV_Å": 0, "conduction_spin_splitting_meV": 0, "conduction_spin_splitting_coefficient_α_eV_Å": 0}, "ground_state": {"method": "r²SCAN+rVV10", "program": "dft", "energy_above_hull_meV_per_atom": 3, "magnetic_order": "none"}, "notes_on_the_results": {"notes": ["Without the coupling, neither edge is a threefold level that lies clear of the other bands, so no split-off energy is given."]}, "run_times": {"this_property": ["r²SCAN single point, 2 runs (10 atoms): 15 s (48 k-points) and 16 s (180 k-points) on 4 vCPUs (AMD EPYC).", "r²SCAN single point with band energies (10 atoms, 48 k-points, bands at 90 k-points): 9 s on 16 vCPUs (AMD EPYC).", "r²SCAN single point with band energies (10 atoms, 48 k-points, bands at 20 k-points): 14 s on 4 vCPUs (AMD EPYC).", "r²SCAN+SOC single point with band energies (10 atoms, 48 k-points, with a search for the band edges over many further k-points): 21 s on 16 vCPUs (AMD EPYC).", "Together these used 11 vCPU-minutes."]}}